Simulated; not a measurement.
{"formula": "In8Ga6Sn", "space_group": "R-3", "property": "Mössbauer parameters", "of": {"nucleus": "119Sn"}, "method": {"name": "r²SCAN", "program": "dft", "known_error": "In our tests its isomer shifts missed 27 measured ones by 0.12 mm/s on average, and its splittings were typically a quarter off, and too large for tin(II)."}, "notes": ["The parameters are for atoms at rest. Velocities are for the γ ray of 23.87 keV. The splitting has the sign of eQVzz, for the excited level's tabulated quadrupole moment Q of −132 mb (Stone, IAEA, INDC(NDS)-0833, 2021).", "The isomer shift is against CaSnO₃ or SnO₂, from the density at the nucleus by a straight line that is fitted to the measured shifts of 27 sites. How well it ranks similar crystals hasn't been tested.", "Spin–orbit coupling is left out, which can move the gradients at and beside In and Sn. In our tests it moved some heavy elements' by next to nothing, and Bi's in Bi₂Se₃ by over half.", "The remaining notes are on the crystal's structure and ground state.", "r²SCAN puts grey tin, the reference for Sn, about 0.1 eV per atom too far below white tin, the metal (against the real difference in Mehl et al., arXiv:2010.07168). So a metal's formation energy can be about 0.1 eV too high for each Sn atom, as our fit to measured intermetallics also finds, with a wide scatter. That changes its energy above the hull only where elemental Sn is a competing phase."], "structure": {"cell": {"a": 9.323, "c": 14.266}, "sites": [["In", "6c", 0, 0, 0.2204], ["In", "18f", 0.0221, 0.3828, 0.5722], ["Ga", "18f", 0.0052, 0.1757, 0.4092], ["Sn", "3a", 0, 0, 0]], "relaxed_in": "r²SCAN", "starting_structure": "a calculated one from the Alexandria database"}, "values": {"sites": {"Sn": {"isomer_shift_mm_per_s": 2.52, "quadrupole_splitting_mm_per_s": -0.03}}}, "ground_state": {"method": "r²SCAN", "program": "dft", "energy_above_hull_meV_per_atom": 73, "magnetic_order": "none"}, "notes_on_the_results": {"notes": ["At Sn, a coarser mesh of k-points changes the quadrupole splitting by 0.01 mm/s.", "So its gradient, in 10²¹ V/m², isn't given as a value: Vzz = +0.42 along c (towards a neighbouring In) and η = 0.", "By Löwdin's projections, Sn's valence shell holds 1.44 s and 2.46 p electrons, of which the p orbital along the axis of Vzz holds 0.81 electrons, and the two across it 0.83 each on average. These counts move charge from anions to cations, so they compare only between sites with like neighbours, and to about 0.03 electron. In our tests an imbalance of under 0.2 electron followed the gradient poorly. In a few test crystals an s electron was worth about +3.6 mm/s of shift, and a p electron −0.4."]}, "run_times": {"this_property": ["r²SCAN single point with electric field gradients, 2 runs (15 atoms): 11 s (7×7×7 k-mesh) and 22 s (648 k-points) on 16 vCPUs (AMD EPYC).", "r²SCAN single point (15 atoms, 7×7×7 k-mesh): 32 s on 16 vCPUs (AMD EPYC).", "Together these used 17 vCPU-minutes."]}}